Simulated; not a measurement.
{"formula": "Cs2Na2BaF7", "space_group": "C2/m", "property": "magnetic ground state among collinear orders", "method": {"name": "r²SCAN", "program": "dft", "known_error": "On oxides and halides that come out as metals without a U in our tests, it told rightly whether a magnet has a net moment or is an antiferromagnet in 25 of 44, and gave moments to 32 of 38 that have no magnetic order. Its competing phases and elements may have used any of our builds. Put on one zero, their energies agreed within 0.13 meV per atom in nine of ten, but about one magnetic run in fifty ended in another state."}, "notes": ["The moments are spins alone, and a site's is that within a sphere whose radius is about 0.4 of its atom's shortest bond.", "A label such as F1 counts that element's sites, in the structure's order.", "r²SCAN can give a metal moments that are too large, or that the real one lacks, and can choose the wrong order."], "caution": "Some of these results are doubtful; see the notes after them.", "values": {"magnetic_order": "ferromagnetic", "kind_of_order_is_decided_in_this_method": false, "net_moment_μB_per_formula_unit": 0.99, "magnetisation_T": 0.053, "site_moments_μB": {"F1": 0.5, "F4": 0.22}, "spin_polarisation_at_fermi_level_percent": -68, "list_of_orders_from_another_structure_or_filling": [{"order": "parallel spins (0.3 μB on F)", "energy_meV_per_magnetic_atom": 0}, {"order": "spins opposed in none of the F–F pairs at 4.30 Å and all at 12.07 Å (0.3 μB on F)", "energy_meV_per_magnetic_atom": 2.1}, {"order": "spins opposed in half of the F–F pairs at 4.30 Å and half at 12.07 Å (0.3 μB on F)", "energy_meV_per_magnetic_atom": 8.1}, {"order": "spins opposed in half of the F–F pairs at 4.30 Å and 1/4 at 12.07 Å (0.3 μB on F)", "energy_meV_per_magnetic_atom": 13.7}, {"order": "spins opposed in all of the F–F pairs at 4.30 Å and half at 12.07 Å (0.3 μB on F)", "energy_meV_per_magnetic_atom": 19.7}]}, "structure": {"cell": {"a": 23.583, "b": 4.457, "c": 4.183, "beta": 96.83}, "sites": [["Cs", "4i", 0.1833, 0, 0.2019], ["Na", "4i", 0.4023, 0, 0.3641], ["Ba", "2a", 0, 0, 0], ["F", "2d", 0, 0.5, 0.5], ["F", "4i", 0.0799, 0, 0.6088], ["F", "4i", 0.3088, 0, 0.2891], ["F", "4i", 0.4346, 0, 0.8782]], "relaxed_in": "r²SCAN", "starting_structure": "a calculated one from the Alexandria database"}, "ground_state": {"method": "r²SCAN", "program": "dft", "energy_above_hull_meV_per_atom": 39}, "notes_on_the_results": {"notes": ["By their coarse meshes of k-points, the list's energies can be several meV off.", "The runs in the list of orders had another structure, spin state or filling of the orbitals than the ground state, so their energies don't measure the coupling of its spins.", "The polarisation is averaged over about 0.1 eV, and is negative since it favours the minority spin.", "The crystal's relaxation began in space group I4/mmm with 12 atoms in the primitive cell, and didn't keep that symmetry.", "The magnetic order is undecided, since the lowest states are too close to rank with confidence. One of them has opposed spins and no net moment, and the values are for another.", "This is the lowest state found from six collinear starts. The list's distances and energies, per magnetic atom, are from rougher runs with fewer k-points, on the structure to which parallel spins first relaxed. With the two compared states relaxed and with the full k-points, the best other state (spins opposed in half of the pairs at 4.30 Å and half at 12.07 Å) lies 0.7 meV per magnetic atom higher. The list leaves out the state without moments, which lies at +93. The atoms that count as magnetic here are 1/7 of the F.", "Parallel spins gain 119 meV per magnetic atom by a distortion that changes the crystal's symmetry, to which an opposed order led, and the comparison allows for that.", "The ground state's Fermi level lies about 0.1 eV below a gap of about 6.8 eV, with 1 hole between them for every 12 atoms. The majority spin has a gap of 6.97 eV, with the Fermi level within 0.05 eV of its lower edge. The crystal's carriers and moments are those of holes in its anions' p bands. A functional without exact exchange spreads such holes too far, and so can a hybrid on the same symmetric structure. A real crystal would probably trap them, on single anions or in bonds between two, and not be a magnetic metal."]}}